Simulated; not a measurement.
{"formula": "CdZnSeS", "space_group": "R3m", "property": "Seebeck coefficient against doping and temperature", "of": {"carriers": "holes"}, "method": {"name": "Boltzmann equation at a constant relaxation time, on HSE06's bands with spin–orbit coupling, as our own script fitted them to its levels and r²SCAN's", "program": "The DFT code and BoltzTraP2 26.3.1", "known_error": "In our tests on 16 doped crystals with gaps under 1 eV in r²SCAN, it missed 66 measured coefficients by 20 μV/K in the median, and nine in ten by under 70."}, "notes": ["BoltzTraP2 interpolated the bands from 127 k-points that symmetry leaves distinct, and misses further points near the edges by about 1 meV.", "Each mass is that of one parabolic band with as many holes and the same conductivity or Seebeck coefficient.", "The values without an axis are for grains of all orientations side by side.", "While one sign of carrier conducts, the coefficient depends on how the relaxation time changes with energy, and not on its length. The second set of values has scattering in proportion to the density of states, which in doped crystals missed measurements by more, nearly always falling short, and sometimes had the wrong sign.", "Doping only moves the Fermi level in the static crystal's bands, which is crude at 10²¹ per cm³. Phonon drag and polarons are left out, and whether the crystal can be so doped or so heated isn't calculated.", "The remaining notes are on the crystal's structure and ground state.", "The gap in r²SCAN is typically 20 to 30% too narrow, by our tests."], "caution": "Some of these results are doubtful; see the notes after them.", "values": {"net_doping_per_cm3": [1e+18, 1e+19, 1e+20, 1e+21], "seebeck_coefficient_microvolt_per_K": {"300 K": [434, 244, 104, 42], "600 K": [559, 364, 190, 81], "900 K": [637, 440, 254, 114]}, "seebeck_coefficient_with_scattering_by_density_of_states_microvolt_per_K": {"300 K": [355, 168, 35, 21], "600 K": [466, 270, 102, 40], "900 K": [538, 342, 160, 61]}, "seebeck_coefficient_by_axis_microvolt_per_K": {"a": {"300 K": [434, 244, 105, 42], "600 K": [559, 364, 190, 81], "900 K": [637, 440, 254, 114]}, "c": {"300 K": [439, 249, 98, 41], "600 K": [552, 356, 178, 76], "900 K": [626, 430, 244, 115]}}, "conductivity_over_relaxation_time_1e18_per_ohm_m_s": {"300 K": [0.054, 0.52, 3.9, 24], "600 K": [0.039, 0.38, 3.4, 24], "900 K": [0.032, 0.32, 3.0, 24]}, "conductivity_over_relaxation_time_by_axis_1e18_per_ohm_m_s": {"a": {"300 K": [0.077, 0.73, 5.6, 35], "600 K": [0.055, 0.54, 4.8, 35], "900 K": [0.046, 0.45, 4.3, 34]}, "c": {"300 K": [0.0082, 0.08, 0.62, 3.2], "600 K": [0.0059, 0.058, 0.5, 3.2], "900 K": [0.0046, 0.046, 0.43, 3.1]}}, "undoped_seebeck_coefficient_microvolt_per_K": {"900 K": -567}, "undoped_seebeck_coefficient_with_scattering_by_density_of_states_microvolt_per_K": {"900 K": -841}, "undoped_seebeck_coefficient_by_axis_microvolt_per_K": {"a": {"900 K": -447}, "c": {"900 K": -870}}, "undoped_conductivity_over_relaxation_time_1e18_per_ohm_m_s": {"900 K": 0.00039}, "undoped_conductivity_over_relaxation_time_by_axis_1e18_per_ohm_m_s": {"a": {"900 K": 0.00042}, "c": {"900 K": 0.00033}}, "undoped_carriers_of_each_sign_per_cm3": {"900 K": 2100000000000000.0}, "fermi_level_below_the_valence_band_top_eV": {"300 K": [-0.07, 0.0, 0.09, 0.31], "600 K": [-0.2, -0.08, 0.06, 0.3], "900 K": [-0.37, -0.19, 0.0, 0.28]}, "conductivity_mass_in_electron_masses": {"300 K": [0.52, 0.55, 0.72, 1.2], "600 K": [0.72, 0.74, 0.84, 1.2], "900 K": [0.88, 0.89, 0.94, 1.2]}, "seebeck_mass_in_electron_masses": {"300 K": [0.63, 0.65, 0.82, 1.4], "600 K": [0.83, 0.84, 0.95, 1.4], "900 K": [1.0, 1.0, 1.1, 1.4]}, "highest_power_factor_over_relaxation_time_1e10_W_per_m_K2_s": {"300 K": 4.3, "600 K": 16, "900 K": 31}, "doping_at_that_power_factor_per_cm3": {"300 K": 1e+21, "600 K": 1e+21, "900 K": 1e+21}, "seebeck_coefficient_at_that_power_factor_microvolt_per_K": {"300 K": 42, "600 K": 81, "900 K": 114}, "with_a_coefficient_of_at_least_100_microvolt_per_K": {"highest_power_factor_over_relaxation_time_1e10_W_per_m_K2_s": {"300 K": 4.3, "600 K": 15}, "doping_at_that_power_factor_per_cm3": {"300 K": 1e+20, "600 K": 6e+20}, "seebeck_coefficient_at_that_power_factor_microvolt_per_K": {"300 K": 101, "600 K": 101}}, "gap_of_these_bands_eV": 1.49}, "structure": {"cell": {"a": 4.045, "c": 20.293}, "sites": [["Cd", "3a", 0, 0, 0], ["Zn", "3a", 0, 0, 0.4908], ["Se", "3a", 0, 0, 0.6111], ["S", "3a", 0, 0, 0.1246]], "relaxed_in": "r²SCAN", "starting_structure": "a calculated one from the Alexandria database"}, "ground_state": {"method": "r²SCAN", "program": "dft", "energy_above_hull_meV_per_atom": 86, "magnetic_order": "none"}, "notes_on_the_results": {"notes": ["The bands are r²SCAN's, corrected by a fit to HSE06's own levels at 59 k-points. Near the edges the fit misses a point that is left out of it by about 1 meV, on average.", "The bands have a gap of 1.49 eV, against a gap of 0.99 eV in r²SCAN with spin–orbit coupling.", "Within 0.3 eV of their top, the valence bands have maxima at Γ (one valley) and at Γ (one valley, 0.23 eV lower).", "The undoped values hang on the gap, and the coefficient above all on the assumption that electrons and holes have the same relaxation time. At 900 K they hold only for a perfect crystal, since a real one's defects can outnumber so few carriers. At 900 K the coefficient can be tens of μV/K off, since the sums count no state over 18 kT from the Fermi level. At 300 and 600 K the gap is too wide for the sums to give them.", "The highest power factor is sought among the dopings of 10¹⁷ to 10²¹ per cm³ that give the coefficient the carriers' own sign, and leave the Fermi level within 0.5 eV of the gap. At 300, 600 and 900 K it is still rising at one of those limits. At 300 and 600 K its coefficient is under 100 μV/K in size, so the carriers' own conduction of heat would leave a poor thermoelectric."]}, "run_times": {"this_property": ["r²SCAN+SOC single point with band energies, 6 runs (4 atoms, 108 k-points): from 9 s (bands at 3 k-points) to 18 s (bands at 58 k-points) on 4 vCPUs, summing to 79 s.", "Gaussian-process model of a hybrid's correction to the bands, 3 runs: 1 to 2 s each on 4 vCPUs (AMD EPYC), summing to 5 s.", "HSE06+SOC single point with band energies, 2 runs (4 atoms, 75 k-points, light settings): 85 s (bands at 27 k-points) and 86 s (bands at 20 k-points) on 16 vCPUs (AMD EPYC).", "BoltzTraP2, band interpolation and Boltzmann transport (4 atoms, 8 bands, 127 irreducible k-points): 16 s on 4 vCPUs (AMD EPYC).", "BoltzTraP2, band interpolation and search for valleys (4 atoms, 8 bands, 127 irreducible k-points): 15 s on 4 vCPUs (AMD EPYC).", "Together these used 53 vCPU-minutes."]}}